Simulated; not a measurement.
{"formula": "Ti2MnPt9", "space_group": "P4/mmm", "property": "magnetocrystalline anisotropy and orbital moments", "method": {"name": "r²SCAN with spin–orbit coupling, in the projected form, by second variation, summed by tetrahedra", "program": "dft", "known_error": "On 20 ferromagnetic metals in our tests, given their measured structures and orders, it had the measured easy direction for 16 and the anisotropy constant within a factor of two for 10, but another order can reverse its sign. r²SCAN has no unique form for spins that can tilt. On 60 random magnets with small cells, in the DFT code but with smearing, older PAW data and coarser k-meshes, the spin–orbit part in its multicollinear form, which we trust less, differed from the projected form's by a median of 21%, and had the other sign for 6. In the projected form, second variation came within 10% of self-consistent runs for 56 of the 58 of those that had both."}, "notes": ["These values belong to the calculated collinear order, which may well not be the real one, and another order would have others.", "In the calculated order, spins are opposed in half of the Mn–Mn pairs at 3.92 Å and in all at 5.54 Å. The real crystal's pattern can be another.", "With so heavy an element, second variation can be a third off a self-consistent result.", "The anisotropy is for 0 K, and includes the dipolar energy. We haven't tested the orbital moments against measurements.", "An element's sites are numbered as they come in the structure.", "The remaining notes are on the crystal's structure and ground state.", "r²SCAN can give a metal moments that are too large, or that the real one lacks, and can choose the wrong order."], "caution": "The crystal's structure or ground state is in some doubt; see the notes after the results.", "structure": {"cell": {"a": 3.92, "c": 11.743}, "sites": [["Ti", "2g", 0, 0, 0.3286], ["Mn", "1a", 0, 0, 0], ["Pt", "1c", 0.5, 0.5, 0], ["Pt", "2e", 0, 0.5, 0.5], ["Pt", "2h", 0.5, 0.5, 0.3349], ["Pt", "4i", 0, 0.5, 0.1703]], "relaxed_in": "r²SCAN", "starting_structure": "a calculated one from the Alexandria database"}, "values": {"anisotropy_constant_MJ_per_m3": 0.48, "anisotropy_energy_meV_per_magnetic_atom": 0.54, "easy_axis": "a", "hard_axis": "b", "direction_is_clear_of_the_k_point_error": true, "orbital_moments_μB": {"spins along a": {"Mn": 0.027}, "spins along c": {"Mn": 0.03}}}, "ground_state": {"method": "r²SCAN", "program": "dft", "energy_above_hull_meV_per_atom": 0, "magnetic_order": "antiferromagnetic", "kind_of_order_is_decided_in_this_method": false}, "notes_on_the_results": {"notes": ["Spin–orbit coupling is added to the collinear state by second variation. In r²SCAN the spin moments within atomic spheres are Mn ±4.22; Pt4 ±0.03 and 0.00 μB.", "The easiest direction is a. Spins along c cost 0.54 meV per magnetic atom more, and along b, the hardest, 0.78. The barrier between the first two is K = 0.48 MJ/m³, to within about 0.05 from the k-points and how they are summed. The order has less symmetry than the crystal, and this is for the domain whose spins are reversed by the shortest step along b and kept by that along a.", "In meV per magnetic atom, the energy along c less that along a is made of +0.399 from spin–orbit coupling in second variation with smearing, +0.112 from removing the smearing and +0.029 from the dipolar fields between the atoms (without a sample's shape). Half the change in each element's spin–orbit energy is Ti +0.011, Mn −0.119, Pt +0.364. That splits what two elements cause together equally between them, and would add up to the first part if second order were exact. Here the shares add up to +0.255, which is far from it, so they are at best a rough guide to which element causes the anisotropy.", "Orbital moments are means over a site's atoms, projected on orthogonalised (Löwdin) atomic orbitals, in second variation, and positive where parallel to the atom's spin.", "The dipolar part is summed over the spin density of the run without spin–orbit coupling. It leaves out each atom's field on itself, taking an atom to be all the points that lie nearest to it.", "In its projected form, r²SCAN sees the spin density only along the direction that is being tested, so a tilt of the spins away from that direction has no exchange field.", "The finest k-mesh has 1,440 points. The directions' energies are summed on it by tetrahedra, which have no smearing but converge more slowly with the k-mesh. The density, the spin and orbital moments and the elements' shares have a Gaussian smearing of 0.1 eV. The PAW data and the cutoff, of 627 eV, are the defaults of the DFT code.", "The remaining notes are on the crystal's structure and ground state.", "The magnetic order is undecided, since the lowest states are too close to rank with confidence."]}, "run_times": {"this_property": ["r²SCAN single point (24 atoms, 180 k-points, spin-polarised): 2.0 min on 16 vCPUs (Intel Xeon).", "NumPy and SciPy, dipolar sum over the spin density: 20 s on 16 vCPUs (Intel Xeon).", "r²SCAN single point with force-theorem magnetic anisotropy, continued from the converged state (24 atoms, 180 k-points, 1,440-point k-mesh for the non-self-consistent bands, spin-polarised): 32 min on 16 vCPUs (Intel Xeon).", "Together these used 9.1 vCPU-hours."]}}